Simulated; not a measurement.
{"formula": "CaMg2Au4", "space_group": "I4/mmm", "property": "optical response and colour of a metal", "method": {"name": "r²SCAN", "program": "dft", "known_error": "In our tests on 21 metals, its reflectance near 633 nm missed the measured one by 4 percentage points in the median, but by 19 to 28 in copper, TiN and AuAl₂, and in an earlier test by 38 in VN."}, "notes": ["The spectrum is that of independent particles, without local fields or spin–orbit coupling. The free electrons' damping isn't calculated, but taken as 0.1 eV. The transitions between bands are smeared by 0.1 eV, and their lifetimes, which would smooth peaks and dips, are left out.", "A reflectance is a flat surface's at normal incidence, and the colour is that of its mirror reflection in daylight. They and ε are means over polarisations. The film is free-standing and has that mean ε, and the sunlight is AM1.5G. The sphere is far smaller than the wavelength, and a value for a range is a mean over photon energy. The dip is the lowest clear local minimum from 390 to 750 nm, and its place is only rough.", "r²SCAN puts the filled d bands of Au too high, so any transitions from them begin too low, in a true metal by some tenths of an eV.", "The lowest plasmon is taken as the first energy at which ε₁ rises through zero with an ε₂ under 2, or under 5 if that zero is sharp. The strongest peak of energy loss can lie far higher. Over 8 eV ε₁ often grazes zero, so the plasmon can be many eV wide, and another zero could have counted. Its energy hasn't been tested against measurement."], "structure": {"cell": {"a": 7.003, "c": 5.591}, "sites": [["Ca", "2a", 0, 0, 0], ["Mg", "4d", 0, 0.5, 0.25], ["Au", "8h", 0.2997, 0.2997, 0]], "relaxed_in": "r²SCAN", "starting_structure": "a calculated one from the Alexandria database"}, "values": {"unscreened_plasma_energy_of_free_electrons_eV": 5.54, "least_unscreened_plasma_energy_over_polarisations_eV": 5.29, "polarisation_of_plasmon_and_onset": "none, as they are those of the mean ε", "lowest_plasmon_eV": 8.42, "interband_onset_eV": null, "reflectance_percent": {"450 nm": 66, "550 nm": 70, "633 nm": 58, "650 nm": 58}, "permittivity_at_633_nm": {"ε1": -4.5, "ε2": 21}, "dip_in_reflectance": {"wavelength_nm": 650, "reflectance_percent": 58}, "interband_ε2": {"0.5 eV": 22, "0.75 eV": 26, "1 eV": 29, "1.25 eV": 34, "1.5 eV": 28, "2 eV": 22, "3 eV": 7.0, "5 eV": 4.6}, "plasmonic_quality_−ε1/ε2_at_633_nm": 0.21, "colour_CIELAB": {"L*": 86, "a*": -6, "b*": 0, "C*": 6}, "sunlight_absorbed_by_an_opaque_piece_percent": 32, "daylight_through_a_10_nm_film_percent": 21, "width_of_hyperbolic_range_eV": 0.0, "absorption_of_a_small_sphere_in_water_um2_per_um3": {"400 to 700 nm": 18, "700 to 1350 nm": 4.8}, "mean_interband_ε2_from_800_to_2500_nm": 29}, "ground_state": {"method": "r²SCAN", "program": "dft", "energy_above_hull_meV_per_atom": 5, "magnetic_order": "none"}, "notes_on_the_results": {"notes": ["The free electrons' plasma energy is 5.54 eV (5.7 across c and 5.3 along c). With the transitions between bands, the lowest plasmon lies at 8.42 eV, where the mean ε₁ rises through zero and ε₂, with the free electrons' part, is 1.6.", "Up to 8 eV, the mean ε₂ of the transitions between bands has a local peak of 34 at 1.3 eV. It is already over 1 at 0.3 eV, the lowest energy that is looked at, so no onset is given. A clear window, in which it stays under 1 just above the plasmon, is looked for only where the plasmon lies under 5 eV.", "At 633 nm, depending on the polarisation, it reflects 55% across c and 64% along c, a contrast of 9 points.", "Between 0.5 and 5 eV, a small sphere of it in water absorbs with its most prominent peak at 1.88 eV, where its cross-section for each volume is 11 μm² per μm³ and ε is −3.8 + 17i for the polarisation that absorbs most. By 5 eV that cross-section has risen further, to 99. The sphere's plasmon needs ε₁ near −3.5 and a small ε₂.", "From 0.95 eV to 1.24 eV, ε₁ is negative for one polarisation and positive for another, and that is the widest of several such stretches. But to count as hyperbolic it has to be larger in size than ε₂ in both, and no such range is 0.05 eV wide. Within that stretch it comes nearest at 1.04 eV, where ε is −18 + 31i across c and 7.3 + 37i along c."]}, "run_times": {"this_property": ["r²SCAN single point with independent-particle optics (7 atoms, 8×8×8 k-mesh, 99 bands, k·p interpolation between the k-points): 66 s on 4 vCPUs (AMD EPYC)."]}}